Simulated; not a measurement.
{"step": "CCHCH(O)CHCCC* → CCHCH(O)CHCC* + C*", "face": "Ru(10-11)", "about": "Part of a network of reactions for the thermal atomic layer deposition of Ru on itself. The slab was cut from the crystal at rev-vdW-DF2's lattice (a = 2.711, c = 4.276 Å), and is 6.5 Å thick, with its lowest 50% of atoms held. In rev-vdW-DF2 its surface energy is 10% above that of the lowest face that was tried, (0001). In rev-vdW-DF2's tests of this slab with Cl, CO and an adatom, a finer k-mesh than the energies' moved an energy of adsorption by up to 0.02 eV (1.0%), a wider cell (where the site was the same) by 0.008 eV (0.4%), and more held layers by 0.09 eV (4.8%), where the percentages are of those energies' mean size.", "method": "Plane-wave PAW DFT in our DFT code. rev-vdW-DF2 made the structures and vibrations, from starts that learned potentials proposed, and r²SCAN+rVV10, optB88-vdW and RPBE are single points on those structures. optB88-vdW is close kin to rev-vdW-DF2, so their agreement shows little, and RPBE has no dispersion, so it binds large fragments too weakly. A star marks what is adsorbed. Each fragment is alone in its cell on a clean face, where a film that grows is crowded and rough. Energies are electronic, with no zero-point energy unless they say so. The slab is Ru56, with its lowest 28 atoms held, in a cell of 0.93 nm² by 22.5 Å, with a dipole correction. Its k-mesh is 2×2 shifted for structures and 3×3 for energies, which are extrapolated from a Gaussian smearing of 0.2 eV. Each energy had a search for lower electronic states. rev-vdW-DF2's also tested for a magnet, and the other methods have spin only where it found one. Wavenumbers are with the slab held still, so by the reduced mass the stretch of a bond to one of its atoms is too low, by up to about half where that atom is much the lighter. Reactants and products are each at their lowest found, and apart, from runs that aren't among those timed here. Atoms count as bonded within 1.22 times the sum of their covalent radii plus 0.1 Å, and hollows of different stacking aren't told apart.", "search": "The learned potential PET-MAD began 18 scans and 40 guesses with the bonds half made, and refined the lowest, which it also tried at 24 other places. Another learned potential climbed from 32 copies of the lowest tops. DFT tried 2 of the lowest paths, and a lower one may exist. Moves between sites and conformers are taken to be faster than the step. One calculator jumped between all these structures, which is the likely cause of any warning on its trajectory's energy.", "known_errors": ["Against 15 barriers of small molecules on Ru, Rh, Ir and NiAl, derived from measurements (three are those of functionals that match molecular beams, one of them RPBE), the mean absolute error was 0.41 eV (46% of the mean size) in rev-vdW-DF2, 0.50 (55%) in r²SCAN+rVV10, 0.35 (39%) in optB88-vdW and 0.16 (18%) in RPBE. On average rev-vdW-DF2 put the 7 from the gas 0.56 eV (77%) too low, the 5 splittings on the surface 0.29 eV (31%) too low and the 3 recombinations 0.28 eV (22%) too high. In rev-vdW-DF2, 29 differences between them of over 0.2 eV (0.87 on average) were 58% off, and 86% had the right sign. So rev-vdW-DF2 missed our pass mark (0.2 eV and 25%, with differences under 50% off and 85% right in sign). RPBE met it. Trends between faces are barely tested. No measured case had a halogen, a precursor or a large ligand, or was on Mo or a silicide.", "A random 162 steps were searched again on PET-MAD alone, about three times as hard and from another seed. In rev-vdW-DF2 its top was over 0.1 eV lower (about 14% of a typical barrier) in 24, and that much higher in 11. Only 10 of the lower ones were converged saddles that lead to the products, and those were at most 0.5 eV lower.", "As a test of the program alone, VASP made r²SCAN+rVV10 single points on the same structures for 1099 steps of smaller fragments without spin. Its barriers differed from our DFT code's by a mean 0.004 eV (0.6% of their mean size), and by at most 0.03."], "outcome": "The top is a saddle that was converged on DFT's forces, with a negative curvature along its mode. DFT relaxations from its two sides gave the structures before and after it. Those could stop at 0.05 eV/Å, so either may be a shelf and no true minimum.", "top_above_the_reactants_eV": {"rev-vdW-DF2": 1.38, "r²SCAN+rVV10": 1.39, "optB88-vdW": 1.43, "RPBE": 1.38, "range": "0.05 eV, 4% of their mean size (0.05 eV without RPBE)"}, "reaction_energy_eV": {"rev-vdW-DF2": -0.81, "r²SCAN+rVV10": -0.91, "optB88-vdW": -0.76, "RPBE": -0.8, "range": "0.15 eV, 18% of their mean size (0.15 eV without RPBE)", "signs": "agree"}, "rates": {"about": "By transition-state theory, at kT/h over the highest in free energy of the top and the two sides, with no tunnelling, diffusion or count of equivalent paths. Where two fragments meet, a constant is per site, and is to be multiplied by both coverages. The adsorbate's atoms vibrate harmonically on a rigid slab, with imaginary modes and those under 50 cm⁻¹ raised to that, which understates the entropy of what is loosely bound.", "°C": [200, 300, 400], "forward": {"rev-vdW-DF2_zero_point_change_to_the_top_eV": -0.05, "rev-vdW-DF2_prefactor_over_the_top_at_300_°C_per_s": "1.1e+13", "log10_rate_constant_per_s": {"rev-vdW-DF2": [-1.2, 1.3, 3.1], "r²SCAN+rVV10": [-1.2, 1.3, 3.1], "optB88-vdW": [-1.7, 0.9, 2.8], "RPBE": [-1.2, 1.4, 3.2], "range": [0.5, 0.5, 0.4], "range_without_RPBE": [0.5, 0.4, 0.3]}}, "backward": {"rev-vdW-DF2_zero_point_change_to_the_top_eV": -0.03, "rev-vdW-DF2_prefactor_over_the_top_at_300_°C_per_s": "1.2e+13", "log10_rate_constant_per_s": {"rev-vdW-DF2": [-9.9, -5.9, -3.0], "r²SCAN+rVV10": [-11.1, -6.8, -3.8], "optB88-vdW": [-10.0, -5.9, -3.1], "RPBE": [-9.9, -5.8, -3.0], "range": [1.2, 1.0, 0.8], "range_without_RPBE": [1.2, 0.9, 0.8]}}}, "in_rev-vdW-DF2": {"apart": {"CCHCH(O)CHCCC*": "C to 4 Ru (×2); C to 2 Ru (×2); C to 1 Ru (×2); O to 2 Ru", "C*": "C to 5 Ru", "CCHCH(O)CHCC*": "C to 4 Ru (×2); C to 2 Ru; C to 1 Ru (×2); O to 2 Ru"}, "along_the_path": {"before": {"eV_against_the_top_on_the_structures_mesh": -1.38, "parting_C1–C2_Å": 1.38, "bonded": "C to 4 Ru (×2); C to 2 Ru (×2); C to 1 Ru (×2); O to 2 Ru"}, "top": {"eV_against_the_top_on_the_structures_mesh": 0.0, "parting_C1–C2_Å": 1.91, "bonded": "C to 4 Ru (×2); C to 3 Ru; C to 2 Ru; C to 1 Ru (×2); O to 2 Ru"}, "after": {"eV_against_the_top_on_the_structures_mesh": -0.48, "parting_C1–C2_Å": 2.68, "bonded": "C to 5 Ru; C to 3 Ru; C to 2 Ru; C to 1 Ru (×2); O to 2 Ru; C to 4 Ru"}}, "at_the_top": {"bonds_to_the_slab_Å": {"C1–Ru(s)": [2.03, 2.06, 2.08, 2.11], "C2–Ru(s)": [1.91, 2.17, 2.39], "C3–Ru(s)": [2.1, 2.22], "C4–Ru(s)": [2.36], "O8–Ru(s)": [2.03, 2.19], "C9–Ru(s)": [2.2], "C11–Ru(s)": [2.12, 2.12, 2.13, 2.21]}, "own_bonds_Å": {"C1–C2": 1.91, "C2–C3": 1.36, "C3–C4": 1.4, "C4–C6": 1.5, "C6–O8": 1.45, "C6–C9": 1.52, "C9–C11": 1.43}, "bader_charge_e": -2.23, "bader_charges_e": {"C1": -0.64, "C2": -0.33, "C3": -0.23, "C4": -0.06, "C6": 0.47, "O8": -0.94, "C9": -0.1, "C11": -0.56}, "work_function_eV": {"clean": 5.2, "with_it": 4.67}, "d_band_centre_of_the_bonded_atoms_when_clean_eV": -1.38, "largest_move_of_a_slab_atom_Å": 0.22, "wavenumbers_cm-1": "429i 186 224 247 301 310 330 351 392 399 408 448 471 487 489 560 635 674 789 822 852 923 996 1141 1145 1215 1243 1300 1311 1499 2861 2997 3026", "structure_Å": "C1 0.00 0.00 0.58; C2 -1.71 0.25 1.38; C3 -2.55 -0.78 1.71; C4 -3.89 -0.69 2.14; H5 -4.17 0.20 2.72; C6 -4.80 -1.87 2.32; H7 -5.07 -1.98 3.39; O8 -6.04 -1.55 1.64; C9 -4.18 -3.17 1.82; H10 -3.38 -3.57 2.45; C11 -4.88 -4.03 0.90; Ru(s) 1.24 -1.37 -0.27; Ru(s) 1.32 1.34 -0.25; Ru(s) -1.37 -1.50 0.14; Ru(s) -1.32 1.56 0.05; Ru(s) -3.58 0.00 -0.09; Ru(s) -6.21 -0.03 0.08; Ru(s) -6.32 -2.73 0.02; Ru(s) -3.64 -2.79 -0.28; Ru(s) -3.62 -5.43 -0.25; Ru(s) -6.26 -5.40 0.05"}}, "run_times": ["a search for a fragment's poses with the learned potential PET-MAD (67 atoms): 499 s on 16 vCPUs (AMD EPYC).", "a search for a step's saddles with the learned potential PET-MAD (67 atoms): 398 s on 16 vCPUs (Intel Xeon).", "rev-vdW-DF2 search for a saddle and its ends in our DFT code, with the learned potential PET-MAD choosing the steps (67 atoms): 920 s on 16 vCPUs (Intel Xeon).", "rev-vdW-DF2 relaxation of a slab in our DFT code (56 atoms): 27 s on 16 vCPUs (AMD EPYC).", "rev-vdW-DF2 single point on a slab in our DFT code, with a search for lower electronic states, 3 runs (56 to 67 atoms): 19 to 218 s each on 16 vCPUs (AMD EPYC).", "r²SCAN+rVV10 single point on a slab in our DFT code, with a search for lower electronic states, 2 runs (56 to 67 atoms): 134 to 140 s each on 16 vCPUs (AMD EPYC).", "optB88-vdW single point on a slab in our DFT code, with a search for lower electronic states, 2 runs (56 to 67 atoms): 45 to 83 s each on 16 vCPUs (AMD EPYC, Intel Xeon).", "RPBE single point on a slab in our DFT code, with a search for lower electronic states, 2 runs (56 to 67 atoms): 43 to 65 s each on 16 vCPUs (Intel Xeon).", "searches for saddles and their ends with a learned potential, and not DFT (67 atoms): 17 s on one shared H100.", "rev-vdW-DF2 force constants of an adsorbate by finite differences in our DFT code, 2 runs (67 atoms): 378 to 606 s each on 16 vCPUs (AMD EPYC, Intel Xeon)."]}